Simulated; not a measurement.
{"formula": "Hf2SiAs3", "space_group": "P-4m2", "property": "relaxed structure and formation energy", "method": {"name": "r²SCAN", "program": "dft", "known_error": "On compounds other than oxides and halides in our tests, it missed measured formation enthalpies by 0.06 eV per atom and volumes by 1.6% on average. Its competing phases and elements may have used one too. Put on one zero, their energies agreed within 0.13 meV per atom in nine of ten, but about one magnetic run in fifty ended in another state."}, "notes": ["A learned potential took the relaxation's first steps, and DFT finished it. No distortion of lower symmetry was looked for, except any that an order of spins or orbitals brings, so the crystal may be unstable against one.", "The values with spin–orbit coupling rest on a further run, with no atom moved. All the others leave it out.", "The hull is built from a list of measured and predicted phases of these elements, in the same method. Most of those were relaxed by a learned potential and then loosely by DFT, which in a few left the potential's cell as it was.", "In our tests the cohesive energies of 22 transition metals missed by 0.4 eV per atom on average, and a compound carries its elements' errors in proportion.", "The states at the Fermi level are averaged over about 0.1 eV.", "A label such as As1 counts that element's sites, in the structure's order.", "The formation energy is relative to hcp Hf, diamond Si and black As (not its usual form).", "Our list of phases has no other structure of this formula, so none was compared.", "The relaxed crystal is itself among the listed phases, one from the Materials Project."], "structure": {"cell": {"a": 3.644, "c": 8.174}, "sites": [["Hf", "2g", 0, 0.5, 0.2649], ["Si", "1a", 0, 0, 0], ["As", "1b", 0.5, 0.5, 0], ["As", "2g", 0, 0.5, 0.615]], "relaxed_in": "r²SCAN", "before_relaxation": {"source": "a calculated one from the Materials Project", "space_group": "P-4m2", "cell": {"a": 3.641, "c": 8.166}, "sites": [["Hf", "2g", 0, 0.5, 0.2655], ["Si", "1a", 0, 0, 0], ["As", "1b", 0.5, 0.5, 0], ["As", "2g", 0, 0.5, 0.6138]]}}, "values": {"formation_energy_eV_per_atom": -0.797, "energy_above_hull_meV_per_atom": 11, "cohesive_energy_eV_per_atom": 5.13, "band_gap_eV": 0.0, "states_at_fermi_level_per_eV_per_atom": 0.27, "unenhanced_sommerfeld_coefficient_mJ_per_K2_per_mol_of_atoms": 0.63, "density_g_per_cm3": 9.33, "volume_Å3_per_atom": 18.09, "magnetic_order": "none", "formation_energy_with_spin_orbit_eV_per_atom": -0.797, "band_gap_with_spin_orbit_eV": 0.0, "states_at_fermi_level_with_spin_orbit_per_eV_per_atom": 0.26, "dimensions_of_bonding": 3, "is_polar": false, "nearest_neighbours_Å": {"Si–As": 2.58, "Hf–As": 2.76}, "neighbours": {"Hf": "7 As (4 at 2.76, 2 at 2.83 and 1 at 2.86 Å), 2 Si at 2.83 Å and 4 Hf at 3.64 Å", "Si": "4 As at 2.58 Å and 4 Hf at 2.83 Å", "As1": "4 Si at 2.58 Å and 4 Hf at 2.83 Å", "As2": "5 Hf (4 at 2.76 and 1 at 2.86 Å)"}, "shortest_distances_of_other_pairs_Å": {"Si–Si": 3.64}, "lowest_mixture_of_other_formulas": [{"formula": "HfAs", "space_group": "P6_3/mmc", "share_of_atoms": 0.667, "formation_energy_eV_per_atom": -1.151, "structure_is_from": "the Materials Project"}, {"formula": "SiAs", "space_group": "Cmc2_1", "share_of_atoms": 0.333, "formation_energy_eV_per_atom": -0.124, "structure_is_by_analogy": true}], "energy_above_that_mixture_meV_per_atom": 11}, "notes_on_the_results": {"notes": ["Through its 7 As, Hf shares faces with 2 Hf, edges with 6 Hf and 2 Si, and corners with 8 Hf and 4 Si. Through its 4 As, Si shares edges with 4 Hf and 4 Si, and corners with 8 Hf and 4 Si (Si–As–Si 180°).", "No lower state came from starting with parallel spins."]}, "run_times": {"relaxation_and_ground_state": ["r²SCAN single point, 5 runs (6 atoms): from 6 s (72 k-points, spin-polarised) to 17 s (784 k-points) on 4 vCPUs (AMD EPYC), summing to 57 s.", "r²SCAN relaxation (6 atoms, 384 k-points, 5 steps): 16 s on 4 vCPUs (Intel Xeon 6975P-C).", "r²SCAN single point with band energies (6 atoms, 384 k-points, bands at 205 k-points): 21 s on 4 vCPUs (AMD EPYC).", "r²SCAN single point with density of states (6 atoms, 216 k-points, 1,728-point k-mesh for the density of states): 16 s on 4 vCPUs (AMD EPYC).", "r²SCAN+SOC single point with density of states (6 atoms, 216 k-points, 1,728-point k-mesh for the density of states): 27 s on 16 vCPUs (Intel Xeon).", "Together these used 15 vCPU-minutes."]}}